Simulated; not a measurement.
{"step": "CHCHC* → CCHC* + H*", "face": "C54-TiSi₂(131)", "about": "Part of a network of reactions for the thermal atomic layer deposition of TiSi2 on itself. The slab was cut from the crystal at rev-vdW-DF2's lattice (a = 4.805, b = 8.267, c = 8.541 Å), and is 7.5 Å thick, with its lowest 50% of atoms held and Si and Ti outermost. In rev-vdW-DF2 its surface energy is 10% above that of the lowest face that was tried, (111), at chemical potentials midway between those of the film's equilibria with its two neighbouring solids. In rev-vdW-DF2's tests of this slab with Cl, CO and an adatom, a finer k-mesh than the energies' moved an energy of adsorption by up to 0.01 eV (0.8%), a wider cell (where the site was the same) by 0.008 eV (0.5%), and more held layers by 0.01 eV (0.7%), where the percentages are of those energies' mean size. By rev-vdW-DF2's static energies this ending would take up more Si even at the film's Si-poor limit, so a lone fragment here binds to a face that would probably be partly covered. The film is taken to be this form of the crystal, though it may grow in another, or be amorphous.", "method": "Plane-wave PAW DFT in our DFT code. rev-vdW-DF2 made the structures and vibrations, from starts that learned potentials proposed, and r²SCAN+rVV10, optB88-vdW and RPBE are single points on those structures. optB88-vdW is close kin to rev-vdW-DF2, so their agreement shows little, and RPBE has no dispersion, so it binds large fragments too weakly. A star marks what is adsorbed. Each fragment is alone in its cell on a clean face, where a film that grows is crowded and rough. Energies are electronic, with no zero-point energy unless they say so. The slab is Ti24Si48, with its lowest 36 atoms held, in a cell of 1.11 nm² by 22.5 Å, with a dipole correction. Its k-mesh is 2×2 shifted for structures and 3×3 shifted for energies, which are extrapolated from a Gaussian smearing of 0.2 eV. Each energy had a search for lower electronic states. rev-vdW-DF2's also tested for a magnet, and the other methods have spin only where it found one. Wavenumbers are with the slab held still, so by the reduced mass the stretch of a bond to one of its atoms is too low, by up to about half where that atom is much the lighter. Reactants and products are each at their lowest found, and apart, from runs that aren't among those timed here. Atoms count as bonded within 1.22 times the sum of their covalent radii plus 0.1 Å, and hollows of different stacking aren't told apart.", "search": "The learned potential PET-MAD began 18 scans and 40 guesses with the bonds half made, and refined the lowest, which it also tried at 24 other places. Another learned potential climbed from 32 copies of the lowest tops. DFT tried 2 of the lowest paths, and a lower one may exist. Moves between sites and conformers are taken to be faster than the step. One calculator jumped between all these structures, which is the likely cause of any warning on its trajectory's energy.", "known_errors": ["Against 15 barriers of small molecules on Ru, Rh, Ir and NiAl, derived from measurements (three are those of functionals that match molecular beams, one of them RPBE), the mean absolute error was 0.41 eV (46% of the mean size) in rev-vdW-DF2, 0.50 (55%) in r²SCAN+rVV10, 0.35 (39%) in optB88-vdW and 0.16 (18%) in RPBE. On average rev-vdW-DF2 put the 7 from the gas 0.56 eV (77%) too low, the 5 splittings on the surface 0.29 eV (31%) too low and the 3 recombinations 0.28 eV (22%) too high. In rev-vdW-DF2, 29 differences between them of over 0.2 eV (0.87 on average) were 58% off, and 86% had the right sign. So rev-vdW-DF2 missed our pass mark (0.2 eV and 25%, with differences under 50% off and 85% right in sign). RPBE met it. Trends between faces are barely tested. No measured case had a halogen, a precursor or a large ligand, or was on Mo or a silicide.", "A random 162 steps were searched again on PET-MAD alone, about three times as hard and from another seed. In rev-vdW-DF2 its top was over 0.1 eV lower (about 14% of a typical barrier) in 24, and that much higher in 11. Only 10 of the lower ones were converged saddles that lead to the products, and those were at most 0.5 eV lower.", "As a test of the program alone, VASP made r²SCAN+rVV10 single points on the same structures for 1099 steps of smaller fragments without spin. Its barriers differed from our DFT code's by a mean 0.004 eV (0.6% of their mean size), and by at most 0.03."], "outcome": "The top is a saddle that was converged on DFT's forces, with a negative curvature along its mode. DFT relaxations from its two sides gave the structures before and after it. Those could stop at 0.05 eV/Å, so either may be a shelf and no true minimum.", "top_above_the_reactants_eV": {"rev-vdW-DF2": 0.92, "r²SCAN+rVV10": 1.04, "optB88-vdW": 0.98, "RPBE": 1.03, "range": "0.12 eV, 12% of their mean size (0.12 eV without RPBE)"}, "reaction_energy_eV": {"rev-vdW-DF2": 0.26, "r²SCAN+rVV10": 0.33, "optB88-vdW": 0.27, "RPBE": 0.34, "range": "0.08 eV, 27% of their mean size (0.07 eV without RPBE)", "signs": "agree"}, "rates": {"about": "By transition-state theory, at kT/h over the highest in free energy of the top and the two sides, with no tunnelling, diffusion or count of equivalent paths. Where two fragments meet, a constant is per site, and is to be multiplied by both coverages. The adsorbate's atoms vibrate harmonically on a rigid slab, with imaginary modes and those under 50 cm⁻¹ raised to that, which understates the entropy of what is loosely bound.", "°C": [200, 300, 400], "forward": {"rev-vdW-DF2_zero_point_change_to_the_top_eV": -0.15, "rev-vdW-DF2_prefactor_over_the_top_at_300_°C_per_s": "7.0e+12", "log10_rate_constant_per_s": {"rev-vdW-DF2": [4.6, 6.1, 7.2], "r²SCAN+rVV10": [3.4, 5.1, 6.3], "optB88-vdW": [4.0, 5.6, 6.7], "RPBE": [3.5, 5.2, 6.4], "range": [1.2, 1.0, 0.9], "range_without_RPBE": [1.2, 1.0, 0.9]}}, "backward": {"rev-vdW-DF2_zero_point_change_to_the_top_eV": -0.04, "rev-vdW-DF2_prefactor_over_the_top_at_300_°C_per_s": "1.1e+13", "log10_rate_constant_per_s": {"rev-vdW-DF2": [6.4, 7.6, 8.5], "r²SCAN+rVV10": [5.8, 7.2, 8.1], "optB88-vdW": [5.9, 7.2, 8.1], "RPBE": [6.1, 7.4, 8.2], "range": [0.6, 0.4, 0.4], "range_without_RPBE": [0.6, 0.4, 0.4]}}}, "in_rev-vdW-DF2": {"apart": {"CHCHC*": "C to 2 Si and 1 Ti; C to 1 Ti; C to 1 Si and 1 Ti", "CCHC*": "C to 2 Si and 1 Ti; C to 1 Ti; C to 1 Si and 2 Ti", "H*": "H to 2 Ti"}, "along_the_path": {"before": {"eV_against_the_top_on_the_structures_mesh": -0.75, "parting_C4–H5_Å": 1.13, "bonded": "C to 2 Si and 1 Ti; C to 1 Ti; C to 1 Si and 2 Ti; H to 1 Ti"}, "top": {"eV_against_the_top_on_the_structures_mesh": 0.0, "parting_C4–H5_Å": 1.66, "bonded": "C to 2 Si and 1 Ti; C to 1 Ti; C to 1 Si and 2 Ti; H to 1 Ti"}, "after": {"eV_against_the_top_on_the_structures_mesh": -0.35, "parting_C4–H5_Å": 2.61, "bonded": "C to 2 Si and 1 Ti; C to 1 Ti; C to 1 Si and 2 Ti; H to 1 Si and 1 Ti"}}, "at_the_top": {"bonds_to_the_slab_Å": {"C1–Si(s)": [1.88, 1.93], "C1–Ti(s)": [2.21], "C2–Ti(s)": [2.26], "C4–Si(s)": [1.94], "C4–Ti(s)": [2.11, 2.19], "H5–Ti(s)": [1.78]}, "own_bonds_Å": {"C1–C2": 1.43, "C2–H3": 1.1, "C2–C4": 1.44}, "bader_charge_e": -2.92, "bader_charges_e": {"C1": -1.51, "C2": -0.09, "H3": 0.03, "C4": -1.13, "H5": -0.23}, "work_function_eV": {"clean": 4.38, "with_it": 4.52}, "d_band_centre_of_the_bonded_atoms_when_clean_eV": 1.09, "largest_move_of_a_slab_atom_Å": 0.25, "wavenumbers_cm-1": "945i 268 358 412 447 501 518 558 699 852 1112 1196 1286 1529 2936", "structure_Å": "C1 0.00 0.00 1.04; C2 0.73 1.14 1.52; H3 1.68 0.93 2.04; C4 0.52 2.47 1.04; H5 -1.10 2.79 1.09; Ti(s) 0.55 1.19 -0.73; Si(s) 1.00 -1.41 0.18; Si(s) -1.63 -0.11 0.12; Ti(s) -0.45 4.03 -0.01; Si(s) 2.07 3.15 0.08"}}, "run_times": ["a search for a fragment's poses with the learned potential PET-MAD (77 atoms): 595 s on 16 vCPUs (Intel Xeon).", "a search for a step's saddles with the learned potential PET-MAD (77 atoms): 840 s on 16 vCPUs (AMD EPYC).", "rev-vdW-DF2 search for a saddle and its ends in our DFT code, with the learned potential PET-MAD choosing the steps (77 atoms): 616 s on 16 vCPUs (Intel Xeon).", "rev-vdW-DF2 relaxation of a slab in our DFT code (72 atoms): 31 s on 16 vCPUs (AMD EPYC).", "rev-vdW-DF2 single point on a slab in our DFT code, with a search for lower electronic states, 3 runs (72 to 77 atoms): 17 to 180 s each on 16 vCPUs (AMD EPYC, Intel Xeon).", "r²SCAN+rVV10 single point on a slab in our DFT code, with a search for lower electronic states, 2 runs (72 to 77 atoms): 76 to 97 s each on 16 vCPUs (AMD EPYC).", "optB88-vdW single point on a slab in our DFT code, with a search for lower electronic states, 2 runs (72 to 77 atoms): 39 to 41 s each on 16 vCPUs (AMD EPYC).", "RPBE single point on a slab in our DFT code, with a search for lower electronic states, 2 runs (72 to 77 atoms): 32 to 38 s each on 16 vCPUs (AMD EPYC, Intel Xeon).", "searches for saddles and their ends with a learned potential, and not DFT (77 atoms): 47 s on one shared H100.", "rev-vdW-DF2 force constants of an adsorbate by finite differences in our DFT code (77 atoms): 524 s on 16 vCPUs (Intel Xeon)."]}